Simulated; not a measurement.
{"formula": "La2Pt4Ge3Bi", "space_group": "P-4m2", "property": "optical response and colour of a metal", "method": {"name": "r²SCAN", "program": "dft", "known_error": "In our tests on 21 metals, its reflectance near 633 nm missed the measured one by 4 percentage points in the median, but by 19 to 28 in copper, TiN and AuAl₂, and in an earlier test by 38 in VN."}, "notes": ["The spectrum is that of independent particles, without local fields or spin–orbit coupling. The free electrons' damping isn't calculated, but taken as 0.1 eV. The transitions between bands are smeared by 0.1 eV, and their lifetimes, which would smooth peaks and dips, are left out.", "A reflectance is a flat surface's at normal incidence, and the colour is that of its mirror reflection in daylight. They and ε are means over polarisations. The film is free-standing and has that mean ε, and the sunlight is AM1.5G. The sphere is far smaller than the wavelength, and a value for a range is a mean over photon energy.", "r²SCAN misplaces the f levels of La, so the transitions from or to them are unreliable.", "The lowest plasmon is taken as the first energy at which ε₁ rises through zero with an ε₂ under 2, or under 5 if that zero is sharp. The strongest peak of energy loss can lie far higher. Over 8 eV ε₁ often grazes zero, so the plasmon can be many eV wide, and another zero could have counted. Its energy hasn't been tested against measurement."], "structure": {"cell": {"a": 4.444, "c": 10.569}, "sites": [["La", "2g", 0, 0.5, 0.2336], ["Pt", "1a", 0, 0, 0], ["Pt", "1b", 0.5, 0.5, 0], ["Pt", "2g", 0, 0.5, 0.6497], ["Ge", "1c", 0.5, 0.5, 0.5], ["Ge", "2g", 0, 0.5, 0.8804], ["Bi", "1d", 0, 0, 0.5]], "relaxed_in": "r²SCAN", "starting_structure": "a calculated one from the Alexandria database"}, "values": {"unscreened_plasma_energy_of_free_electrons_eV": 4.39, "least_unscreened_plasma_energy_over_polarisations_eV": 3.64, "polarisation_of_plasmon_and_onset": "across c", "lowest_plasmon_eV": 13.03, "interband_onset_eV": null, "reflectance_percent": {"450 nm": 41, "550 nm": 45, "633 nm": 51, "650 nm": 52}, "permittivity_at_633_nm": {"ε1": -2.7, "ε2": 13}, "interband_ε2": {"0.5 eV": 68, "0.75 eV": 35, "1 eV": 26, "1.25 eV": 23, "1.5 eV": 21, "2 eV": 12, "3 eV": 9.7, "5 eV": 9.5}, "plasmonic_quality_−ε1/ε2_at_633_nm": 0.21, "colour_CIELAB": {"L*": 74, "a*": 2, "b*": 6, "C*": 6}, "sunlight_absorbed_by_an_opaque_piece_percent": 42, "daylight_through_a_10_nm_film_percent": 35, "width_of_hyperbolic_range_eV": 0.0, "absorption_of_a_small_sphere_in_water_um2_per_um3": {"400 to 700 nm": 21, "700 to 1350 nm": 6.4}, "mean_interband_ε2_from_800_to_2500_nm": 31}, "ground_state": {"method": "r²SCAN", "program": "dft", "energy_above_hull_meV_per_atom": 91, "magnetic_order": "none"}, "notes_on_the_results": {"notes": ["The free electrons' plasma energy is 4.39 eV (4.7 across c and 3.6 along c). The plasmon is given for light polarised across c, where the crystal conducts best. That polarisation's ε₁ first rises through zero at 2.34 eV, but with an ε₂ of 11 that is too damped to count as a plasmon. The lowest zero that is sharp, or has little loss, is the plasmon at 13.03 eV.", "For light polarised across c, the ε₂ of the transitions between bands is already over 1 at 0.3 eV, the lowest energy that is looked at, so no onset is given. A clear window, in which it stays under 1 just above the plasmon, is looked for only where the plasmon lies under 5 eV.", "At 633 nm, by axis, ε is −4.4 + 13i across c and 0.64 + 12i along c. Depending on the polarisation, it reflects 55% across c and 44% along c, a contrast of 10 points by the unrounded values.", "The absorption of a small sphere of it in water has no strong, clear peak between 0.5 and 5 eV, but rises to 45 μm² per μm³ by 5 eV. The sphere's plasmon needs ε₁ near −3.5 and a small ε₂.", "From 5.17 eV to 5.99 eV, ε₁ is negative for one polarisation and positive for another, and that is the widest of several such stretches. But to count as hyperbolic it has to be larger in size than ε₂ in both, and no such range is 0.05 eV wide. Within that stretch it comes nearest at 5.44 eV, where ε is 1.3 + 8.5i across c and −2.3 + 10i along c."]}, "run_times": {"this_property": ["r²SCAN single point with independent-particle optics (10 atoms, 294 k-points, 147-point k-mesh for the optics, 182 bands, k·p interpolation between the k-points): 2.8 min on 4 vCPUs (Intel Xeon)."]}}